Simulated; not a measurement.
{"material": "amorphous SiO₂/largely crystalline HfO₂ with an oxide layer of 50% In and 50% Ti", "family": "dipole layers between amorphous silica and largely crystalline hafnia", "design": {"dopant": "In", "codopant": "Ti", "share": 50}, "added_cations_1e14_per_cm2": {"In": 3.63, "Ti": 3.63}, "method": "Learned potentials made this structure. NEP89 quenched the two films, and PET-MAD relaxed them, and then, with every mass set to 25 u, melted the middle of the stack at 5000 K, held it at 3200 K for 4.5 ps, cooled it to 1400 K in 9 ps and then to 100 K, and relaxed it. r²SCAN at 500 eV (PAW, Γ point, dipole correction) then relaxed it for up to 12 steps, towards 0.12 eV/Å. Atoms tagged 0 stayed where the potentials put them, and those tagged 2 moved as one body. The undoped stacks' and crystalline oxides' values were calculated beforehand in the DFT code, with the same PAW files. A threshold shift is the vacuum step of a blank, which is the same stack with a layer of HfO₂, less this stack's.", "check_against_measurements": "This method missed its check: for six elements, differences between mean shifts were 0.32 V off, where 0.25 was allowed and predicting no change gives 0.44. That supports a large change's direction, and not its size. The other quantities are unchecked. No measured shift was compared for In. Measured with Ti alone, in other stacks: about +0.25 V for 1 nm of its oxide (Maeng et al., Applied Physics Letters 96, 082905, 2010).", "limits": "There is no silicon channel, gate metal or fixed charge, and the layer was put at the interface by hand. The potentials have no explicit long-range electrostatics. PET-MAD's energies favour large dipoles more than r²SCAN's do, so it probably exaggerates differences between layers. The slab's free faces can set its gap. The melt's height is fixed by an assumed volume for each oxide, which the added thickness mostly repeats.", "note": "This is one small glass. Its step scatters from glass to glass by 0.6 to 1.2 V, depending on the layer, so only the mean of many is a prediction. A state's shares are as the DFT code divides it among the atoms, and another division would give other shares.", "zero_of_the_shifts": "The blank only adds HfO₂ to HfO₂, which should shift nothing, yet its vacuum step lies 0.26 ± 0.05 V from that of the stack with no layer, for an unknown cause. So the zero of these shifts is unsure by about that much, and those from the blank were mostly more negative than the measured ones. This layer's mean shift is negative from the blank and positive from the stack with no layer, so the calculation doesn't show which way it moves a threshold.", "threshold_shift_of_all_cells_V": {"mean": -0.048, "standard_error": 0.059, "cells": 126, "mean_from_the_stack_with_no_layer": 0.223}, "r2SCAN": {"vacuum_step_hafnia_less_silica_eV": -1.157, "slab_gap_eV": 3.104, "highest_filled_state_shares": {"O": 0.92, "Si": 0.0, "Hf": 0.05, "In": 0.0, "Ti": 0.02}, "lowest_empty_state_shares": {"O": 0.45, "Si": 0.04, "Hf": 0.04, "In": 0.3, "Ti": 0.17}, "threshold_shift_V": -0.138, "largest_force_left_eV_per_angstrom": 0.062, "dopants": {"In": {"effective_coordination_number": 4.36, "oxygen_bond_angstrom": 2.122, "share_of_its_oxygens_on_Si": 0.47, "share_of_its_oxygens_on_Hf": 0.53}, "Ti": {"effective_coordination_number": 4.33, "oxygen_bond_angstrom": 1.883, "share_of_its_oxygens_on_Si": 0.06, "share_of_its_oxygens_on_Hf": 0.83}}, "Si_O_Si_bridges": 42, "oxygens_on_one_Si": 12, "O_O_bonds": 0}, "structure_from_the_learned_potentials": {"cell_angstrom": [10.5, 10.5, 29.0], "elements": "O O Si O O O O Si O O O Si O O O Si O Si Si O O O O O O O Si O Si Si O O O Si O O Si O Si O Si O O O O Si O O Si O Si O O O O Si O O Si O O Si Si O O Si Si O Si Si O O O O Hf O O O O O O O O O Hf Hf O Hf Hf O O Hf O Hf O O O Hf O Hf Hf O O O O O O Hf Hf O O O Hf Hf O O Hf O Hf O O Hf O O O Hf O O O O Hf Hf O Hf O O O Hf O O O O Hf Hf O O In Ti O O In O O O Ti In O Ti O O O O O Ti In O", "tags": "1000100110000110010010110010011010101111100110011111001110000100111100112212111222122212111221121121212122212211121212112222122111122211211121211111111111111111111111", "positions_angstrom": [[6.472, 9.142, 9.839], [10.329, 9.98, 5.497], [3.38, 1.358, 6.2], [6.757, 5.049, 8.394], [0.73, 9.176, 9.992], [6.169, 8.656, 5.696], [4.841, 9.188, 7.879], [5.108, 9.701, 11.961], [5.095, 3.817, 15.462], [3.032, 5.545, 5.271], [8.821, 7.913, 5.572], [7.364, 7.682, 6.24], [7.902, 3.769, 6.425], [8.192, 7.42, 10.475], [3.735, 2.326, 10.746], [0.332, 0.782, 6.315], [10.494, 8.426, 7.605], [4.297, 2.096, 9.188], [10.331, 9.633, 8.694], [9.469, 2.91, 8.421], [10.209, 7.733, 12.027], [4.723, 3.605, 9.021], [4.768, 6.395, 9.274], [5.521, 1.02, 9.175], [10.488, 4.592, 6.716], [1.016, 7.548, 5.306], [10.103, 3.544, 9.77], [3.54, 8.05, 5.934], [9.413, 3.357, 6.86], [7.449, 1.284, 12.797], [9.645, 3.631, 12.945], [0.295, 0.471, 7.918], [9.059, 1.096, 12.501], [10.304, 8.426, 5.975], [5.261, 8.03, 12.124], [1.853, 0.997, 5.879], [0.941, 8.734, 11.566], [9.279, 8.327, 16.106], [4.012, 3.827, 11.479], [8.059, 5.749, 12.427], [10.32, 2.205, 12.449], [9.912, 2.078, 5.993], [6.963, 6.157, 5.936], [8.824, 4.223, 10.541], [0.747, 4.591, 9.189], [3.625, 4.202, 6.038], [1.872, 6.428, 7.437], [2.291, 7.878, 11.914], [7.783, 8.446, 9.292], [4.232, 9.754, 10.53], [5.496, 4.969, 9.432], [1.075, 1.938, 13.391], [3.558, 1.579, 7.807], [3.666, 2.724, 5.348], [8.086, 9.804, 18.14], [5.227, 9.932, 9.246], [4.116, 10.201, 13.1], [4.324, 0.111, 5.733], [2.386, 6.914, 5.953], [5.187, 4.408, 6.405], [7.48, 7.823, 7.839], [8.669, 7.318, 12.034], [4.714, 9.126, 6.277], [2.556, 3.998, 7.261], [7.878, 8.153, 13.221], [8.355, 4.118, 12.101], [3.731, 3.405, 14.651], [2.965, 4.98, 11.153], [6.7, 4.818, 6.782], [1.29, 4.928, 7.673], [5.518, 4.595, 11.075], [8.806, 9.692, 9.163], [6.375, 5.684, 23.664], [1.125, 8.438, 21.904], [4.79, 5.982, 19.578], [1.116, 5.71, 21.712], [1.325, 6.289, 14.249], [2.65, 1.845, 19.41], [7.107, 5.29, 17.538], [4.629, 8.44, 21.892], [4.627, 0.464, 21.707], [6.375, 0.434, 23.66], [8.784, 6.975, 18.29], [2.872, 5.685, 23.658], [9.877, 9.558, 22.201], [8.123, 1.721, 23.297], [3.023, 4.424, 20.059], [8.124, 6.97, 23.294], [1.06, 0.521, 19.604], [1.695, 4.395, 17.938], [0.782, 7.375, 18.745], [4.625, 1.722, 23.291], [4.623, 3.188, 21.901], [4.517, 0.59, 19.516], [6.24, 4.557, 20.11], [9.874, 8.122, 23.729], [1.097, 10.023, 12.48], [5.492, 5.724, 16.333], [6.372, 8.125, 23.716], [6.165, 8.662, 18.15], [4.624, 6.974, 23.285], [7.138, 0.881, 14.37], [6.372, 2.875, 23.725], [6.781, 7.7, 16.401], [1.12, 3.185, 21.901], [9.872, 5.68, 23.664], [8.131, 8.434, 21.904], [9.85, 8.695, 18.083], [9.87, 4.304, 22.194], [9.871, 2.873, 23.722], [2.997, 6.968, 19.716], [9.963, 4.971, 20.082], [8.057, 5.528, 19.531], [2.871, 4.306, 22.194], [9.864, 9.636, 20.055], [2.878, 8.124, 23.715], [2.688, 8.254, 18.189], [9.878, 0.432, 23.673], [2.383, 0.421, 13.755], [7.2, 5.701, 15.058], [2.872, 2.874, 23.721], [2.878, 9.557, 22.19], [8.13, 0.459, 21.716], [4.626, 5.71, 21.708], [7.031, 2.424, 16.885], [1.123, 1.721, 23.293], [2.879, 0.433, 23.658], [8.193, 3.556, 18.966], [7.233, 2.916, 12.424], [4.332, 9.592, 18.174], [5.558, 1.518, 16.017], [6.375, 4.306, 22.195], [8.121, 3.181, 21.901], [1.122, 6.972, 23.293], [9.911, 1.568, 19.306], [1.147, 9.784, 17.974], [8.122, 5.709, 21.712], [1.27, 5.644, 19.568], [4.693, 4.516, 18.048], [2.811, 9.815, 20.1], [1.12, 0.463, 21.712], [4.566, 6.657, 14.659], [6.381, 9.557, 22.19], [8.163, 0.705, 19.613], [2.49, 4.12, 15.363], [6.455, 7.12, 19.59], [3.691, 6.892, 10.894], [8.416, 6.404, 16.41], [6.081, 10.169, 16.443], [2.264, 9.551, 15.105], [7.678, 9.421, 15.28], [3.708, 1.768, 14.895], [2.265, 7.016, 16.601], [4.666, 7.117, 17.744], [6.564, 3.278, 18.412], [6.286, 6.773, 13.503], [9.98, 5.542, 16.196], [3.13, 3.41, 18.457], [6.359, 1.76, 19.571], [4.495, 1.943, 17.766], [6.434, 0.226, 11.996], [0.194, 2.462, 10.843], [4.024, 3.572, 13.071], [1.323, 5.551, 15.818], [2.758, 7.729, 14.411], [6.239, 9.816, 19.992]]}, "structure_after_r2SCAN": {"cell_angstrom": [10.5, 10.5, 29.0], "elements": "O O Si O O O O Si O O O Si O O O Si O Si Si O O O O O O O Si O Si Si O O O Si O O Si O Si O Si O O O O Si O O Si O Si O O O O Si O O Si O O Si Si O O Si Si O Si Si O O O O Hf O O O O O O O O O Hf Hf O Hf Hf O O Hf O Hf O O O Hf O Hf Hf O O O O O O Hf Hf O O O Hf Hf O O Hf O Hf O O Hf O O O Hf O O O O Hf Hf O Hf O O O Hf O O O O Hf Hf O O In Ti O O In O O O Ti In O Ti O O O O O Ti In O", "tags": "1000100110000110010010110010011010101111100110011111001110000100111100112212111222122212111221121121212122212211121212112222122111122211211121211111111111111111111111", "positions_angstrom": [[6.464, 9.185, 9.827], [10.329, 9.98, 5.497], [3.38, 1.358, 6.2], [6.757, 5.049, 8.394], [0.746, 9.161, 9.963], [6.169, 8.656, 5.696], [4.841, 9.188, 7.879], [4.97, 9.722, 11.89], [4.846, 3.744, 15.276], [3.032, 5.545, 5.271], [8.821, 7.913, 5.572], [7.364, 7.682, 6.24], [7.902, 3.769, 6.425], [8.092, 7.364, 10.415], [3.636, 2.342, 10.668], [0.332, 0.782, 6.315], [10.494, 8.426, 7.605], [4.286, 2.098, 9.169], [10.331, 9.633, 8.694], [9.469, 2.91, 8.421], [10.114, 7.653, 11.92], [4.723, 3.605, 9.021], [4.726, 6.411, 9.155], [5.534, 1.051, 9.162], [10.488, 4.592, 6.716], [1.016, 7.548, 5.306], [10.096, 3.553, 9.764], [3.54, 8.05, 5.934], [9.413, 3.357, 6.86], [7.325, 1.3, 12.692], [9.536, 3.584, 12.929], [0.295, 0.471, 7.918], [8.924, 1.083, 12.378], [10.304, 8.426, 5.975], [5.136, 8.056, 12.009], [1.853, 0.997, 5.879], [0.839, 8.663, 11.521], [9.063, 8.263, 15.868], [3.872, 3.873, 11.35], [7.986, 5.718, 12.368], [10.204, 2.164, 12.414], [9.912, 2.078, 5.993], [6.963, 6.157, 5.936], [8.812, 4.233, 10.514], [0.737, 4.594, 9.181], [3.625, 4.202, 6.038], [1.872, 6.428, 7.437], [2.208, 7.829, 11.869], [7.756, 8.456, 9.283], [4.154, 9.78, 10.43], [5.462, 4.999, 9.391], [0.905, 1.835, 13.399], [3.558, 1.579, 7.807], [3.666, 2.724, 5.348], [7.811, 9.764, 17.833], [5.226, 9.965, 9.218], [3.936, 10.192, 12.999], [4.324, 0.111, 5.733], [2.386, 6.914, 5.953], [5.187, 4.408, 6.405], [7.48, 7.823, 7.839], [8.568, 7.272, 11.97], [4.714, 9.126, 6.277], [2.556, 3.998, 7.261], [7.739, 8.12, 13.108], [8.285, 4.104, 12.05], [3.476, 3.366, 14.475], [2.852, 5.029, 10.956], [6.7, 4.818, 6.782], [1.29, 4.928, 7.673], [5.399, 4.693, 11.052], [8.811, 9.68, 9.182], [6.079, 5.617, 23.398], [0.829, 8.371, 21.637], [4.489, 5.929, 19.326], [0.821, 5.643, 21.446], [0.993, 6.231, 14.036], [2.352, 1.775, 19.148], [6.81, 5.251, 17.313], [4.333, 8.373, 21.626], [4.332, 0.398, 21.441], [6.08, 0.367, 23.393], [8.469, 6.952, 18.058], [2.577, 5.618, 23.392], [9.582, 9.491, 21.935], [7.827, 1.654, 23.03], [2.726, 4.357, 19.801], [7.828, 6.903, 23.028], [0.772, 0.458, 19.343], [1.386, 4.317, 17.7], [0.498, 7.3, 18.447], [4.329, 1.656, 23.024], [4.328, 3.121, 21.635], [4.233, 0.523, 19.259], [5.94, 4.498, 19.844], [9.579, 8.056, 23.462], [0.919, 9.912, 12.49], [5.203, 5.647, 16.108], [6.077, 8.058, 23.449], [5.885, 8.598, 17.889], [4.329, 6.908, 23.019], [7.013, 0.902, 14.256], [6.077, 2.808, 23.459], [6.541, 7.661, 16.123], [0.825, 3.118, 21.634], [9.576, 5.614, 23.398], [7.835, 8.368, 21.637], [9.581, 8.634, 17.832], [9.574, 4.238, 21.928], [9.576, 2.806, 23.455], [2.701, 6.906, 19.429], [9.669, 4.941, 19.816], [7.762, 5.493, 19.282], [2.576, 4.239, 21.928], [9.562, 9.57, 19.786], [2.582, 8.057, 23.449], [2.408, 8.198, 17.891], [9.582, 0.365, 23.407], [2.203, 0.303, 13.749], [6.937, 5.592, 14.858], [2.576, 2.807, 23.455], [2.582, 9.49, 21.924], [7.834, 0.392, 21.45], [4.33, 5.643, 21.442], [6.784, 2.372, 16.68], [0.827, 1.654, 23.027], [2.583, 0.366, 23.391], [7.924, 3.518, 18.732], [7.126, 2.926, 12.307], [4.056, 9.525, 17.93], [5.32, 1.479, 15.806], [6.079, 4.239, 21.929], [7.825, 3.114, 21.635], [0.826, 6.905, 23.026], [9.626, 1.5, 19.047], [0.865, 9.728, 17.712], [7.826, 5.642, 21.446], [0.972, 5.588, 19.302], [4.368, 4.473, 17.792], [2.519, 9.747, 19.832], [0.824, 0.396, 21.446], [4.338, 6.55, 14.41], [6.086, 9.49, 21.924], [7.884, 0.623, 19.348], [2.231, 4.077, 15.166], [6.15, 7.061, 19.349], [3.618, 6.934, 10.751], [8.125, 6.35, 16.184], [5.786, 10.113, 16.192], [2.184, 9.4, 15.082], [7.482, 9.423, 15.135], [3.459, 1.736, 14.732], [2.015, 6.875, 16.359], [4.401, 7.071, 17.479], [6.302, 3.222, 18.201], [6.116, 6.736, 13.332], [9.682, 5.471, 16.006], [2.829, 3.349, 18.208], [6.096, 1.689, 19.334], [4.23, 1.869, 17.544], [6.272, 0.261, 11.925], [0.161, 2.46, 10.838], [3.789, 3.592, 12.922], [1.011, 5.469, 15.588], [2.526, 7.59, 14.208], [5.97, 9.75, 19.714]]}, "run_times": ["melt and quench of 2 cells with the learned potential PET-MAD, 64 runs (166 atoms): 2,006 to 6,057 s each on 4 vCPUs (AMD EPYC, Intel Xeon).", "r²SCAN relaxation, 127 runs (166 atoms): 87 to 971 s each on 16 vCPUs (AMD EPYC, Intel Xeon).", "HSE06 single point, 4 runs (166 atoms): 554 to 1,938 s each on 16 vCPUs (AMD EPYC, Intel Xeon)."]}